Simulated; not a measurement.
{"formula": "TlCdSbCl6", "space_group": "P312", "property": "band gap", "method": {"name": "HSE06, without phonons or spin–orbit coupling, but for the values that name the coupling", "program": "dft", "known_error": "In our tests on ten halides of Tl or Pb, HSE06 without spin–orbit coupling missed the measured gap by 0.3 eV on average, either way."}, "notes": ["HSE06's band edges were sought on its k-mesh, at points where the ground state's bands lie at or near their edges, and where its own levels pointed to a narrower gap. So a place that symmetry doesn't fix is usually taken from those bands, and is only rough.", "The change that spin–orbit coupling makes to the gap is from HSE06 made self-consistent with it.", "In our tests on five halides of Tl or Pb, HSE06's gap with the coupling was 0.4 to 1.0 eV narrower than the measured one.", "Coordinates of k are in the reciprocal axes of the conventional cell."], "values": {"band_gap_eV": 3.75, "gap_type": "indirect", "valence_top_at": "Γ", "conduction_bottom_at": "near k = (0.67, −0.33, 0.11)", "least_direct_gap_eV": 3.9, "least_direct_gap_at": "Γ", "band_gap_with_spin_orbit_eV": 3.5, "least_direct_gap_with_spin_orbit_eV": 3.75}, "structure": {"cell": {"a": 6.873, "c": 6.702}, "sites": [["Tl", "1a", 0, 0, 0], ["Cd", "1d", "1/3", "2/3", 0.5], ["Sb", "1f", "2/3", "1/3", 0.5], ["Cl", "6l", 0.0036, 0.3754, 0.2723]], "relaxed_in": "r²SCAN+rVV10", "starting_structure": "a calculated one from the Alexandria database"}, "ground_state": {"method": "r²SCAN+rVV10", "program": "dft", "energy_above_hull_meV_per_atom": 56, "band_gap_eV": 3.24, "band_gap_with_spin_orbit_eV": 3.0, "magnetic_order": "none"}, "run_times": {"this_property": ["HSE06 single point with band energies, 2 runs (9 atoms, 3×3×3 k-mesh): 8 s (bands at 1 k-point) and 15 s (bands at 7 k-points) on 16 vCPUs (AMD EPYC).", "HSE06+SOC single point with band energies (9 atoms, 3×3×3 k-mesh, bands at 1 k-point): 97 s on 16 vCPUs (Intel Xeon).", "Together these used 32 vCPU-minutes."]}}